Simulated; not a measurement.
{"formula": "Sc2PTe2", "space_group": "R-3m", "property": "one free layer's structure and bands, and the energy to peel it off the crystal", "method": {"name": "r²SCAN+rVV10", "program": "dft", "known_error": "In our tests its exfoliation energies lay within the wide scatter of measurements for three crystals and 35% under the one measurement for a fourth, and of gapless layers only graphene has been compared, whose work function it put 0.3 eV too low."}, "notes": ["The layer's values leave out spin–orbit coupling.", "The shortest contact between the crystal's layers is Te–Te.", "The layer was relaxed with about 14 Å of vacuum between its images, keeping its symmetry, and wasn't tested for distortions or unstable vibrations. Its cell is converged to about 0.3% by its stress, with any steps made between relaxations in fixed cells.", "The space group and the ground state are the bulk crystal's, as are the sizes of the errors in the later notes, though their warnings about the method hold for the layer too."], "values": {"exfoliation_energy_meV_per_Å2": 21.8, "exfoliation_energy_meV_per_atom": 55, "layer_band_gap_eV": 0.0, "layer_states_at_fermi_level_per_eV_per_atom": 0.44, "layer_work_function_eV": 5.69, "layer_magnetic_order": "none", "layer_thickness_between_outermost_nuclei_Å": 6.89, "layer_strain_when_freed_percent": -0.6, "layer_spacing_in_the_crystal_Å": 10.1, "shortest_contact_between_layers_Å": 3.95}, "structure": {"free_layer": {"layer_group_in_its_standard_setting": "p-3m1", "cell": {"a": 3.779, "b": 3.779, "gamma": 120.0}, "columns": ["element", "x", "y", "height_Å"], "atoms": [["Sc", 0.6667, 0.3333, -1.517], ["Sc", 0.3333, 0.6667, 1.517], ["P", 0.0, 0.0, 0.0], ["Te", 0.3333, 0.6667, -3.445], ["Te", 0.6667, 0.3333, 3.445]], "relaxed_in": "r²SCAN+rVV10"}, "bulk_crystal": {"cell": {"a": 3.801, "c": 30.294}, "sites": [["Sc", "6c", 0, 0, 0.3832], ["P", "3a", 0, 0, 0], ["Te", "6c", 0, 0, 0.2208]], "relaxed_in": "r²SCAN+rVV10", "starting_structure": "a calculated one from the Alexandria database"}}, "ground_state": {"method": "r²SCAN+rVV10", "program": "dft", "energy_above_hull_meV_per_atom": 125, "magnetic_order": "none"}, "run_times": {"this_property": ["r²SCAN+rVV10 single point, 8 runs (5 atoms): from 10 s (225 k-points, cell with vacuum) to 40 s (1,575 k-points) on 4 vCPUs (AMD EPYC), summing to 2.7 min.", "r²SCAN+rVV10 single point (5 atoms, 1,575 k-points): 17 s on 16 vCPUs (AMD EPYC).", "r²SCAN+rVV10 relaxation in a fixed cell, 3 runs (5 atoms, 225 k-points, cell with vacuum): from 6 s to 8 s (both of those: 4 steps) on 16 vCPUs (AMD EPYC), summing to 22 s.", "r²SCAN+rVV10 single point with band energies (5 atoms, 225 k-points, bands at 115 k-points, cell with vacuum): 7 s on 16 vCPUs (AMD EPYC).", "Together these used 23 vCPU-minutes."]}}